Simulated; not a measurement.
{"material": "amorphous Ta₀.₇Y₀.₃O₂.₂ on SiGe", "family": "amorphous insulators on silicon, germanium and other cubic channels", "design": {"channel": "SiGe", "host": "Ta", "guest": "Y", "share": 0.3, "nitrogen": 0}, "what": "one periodic stack of amorphous Ta₀.₇Y₀.₃O₂.₂ and SiGe(001), with two interfaces", "formula": "Ta25Y11Ge44O95Si44", "method": "A stack is periodic, with two abrupt interfaces on SiGe(001), and has no native oxide, interlayer, hydrogen or fixed charge. The insulator has just enough extra anions to take the electrons of the faces' cut bonds. The channel is an unstrained, ordered cell of eight atoms, and not a random alloy. The insulator was melted and quenched between the faces by the learned potential PET-MAD, with every mass set to 25 u, under restraints that keep the channel whole, its back bonds free of anions, the anions apart and the film unpolarised. Then r²SCAN relaxed it for up to about eight steps at one k-point, with the channel's inner planes held, and lined up the two sides by the potentials at their atoms. The insulator's edges are medians over 6 cells of the glass alone, which PET-MAD quenched and r²SCAN relaxed. They are from PBE0 with 1/ε∞ of exact exchange, in one snapshot of PET-MAD's zero-point and 300 K vibrations. The channel's edges are HSE06's at r²SCAN's lattice, with the valence edge raised as spin–orbit coupling raises r²SCAN's. The code is our DFT code, but for the channel's lattice and spin–orbit shift and the glass's ε∞, which are VASP's.", "check_against_measurements": {"summary": "This method failed its check, against internal photoemission from one group on 12 channels and photoemission from seven groups on silicon. Between channels, a change in the insulator's conduction edge over the channel's valence edge was 0.68 eV off (root mean square), where 0.5 was allowed and predicting no change gives 0.70. A change of insulator was 0.69 eV off for electrons, against 0.64, and 0.87 for holes, against 0.92. Without silica, both were about twice as far off as predicting no change. Against internal photoemission, the conduction edges of insulators other than silica lay 0.5 eV too low on silicon, on average, and 0.5 eV too high on germanium. Barriers for holes were 0.7 eV too high on average, and Al₂O₃'s and HfO₂'s on silicon 0.9 to 2.3 eV too high. Nine of the alloy channels weren't compared, SiGe among them. The channel's gap, which the barrier for electrons subtracts, is unchecked, as are the density, the permittivity and the bonds.", "properties": {}}, "caveats": ["The potential feels no long-range field, and it sets where the ions near the interface end up, and so the interface's dipole. Melting eight pairs again in r²SCAN moved their mean barriers by up to 0.7 eV, and the standard errors leave that out.", "A stack has a gap if r²SCAN gives it over 0.3 eV at its one k-point. The others are averaged in, and the mean is unsound if they are the majority.", "By our own rule, a cell is partly crystallised if its cations' strongest Bragg peak is over half a perfect crystal's. Glassy ones have 0.15 to 0.4 of it, and some lie between.", "The hybrid's gaps of these glasses can miss those of real films by about 2 eV either way. Silica's is 9.9 eV against a measured 8.9 (Afanas'ev and Stesmans, 2000)."], "this_stack": {"electron_barrier_ev": 1.249, "hole_barrier_ev": 3.73, "r2scan_gap_at_one_k_point_ev": 1.128}, "mean_of_all_stacks": {"electron_barrier_ev": 1.37, "hole_barrier_ev": 3.604, "percent_with_a_gap": 100.0}, "partly_crystallised": false, "strongest_bragg_peak_of_the_cations": 0.238, "mean_atom_of_the_channel_faces": {"bonds_to_insulator_anions": 2.062, "bonds_to_insulator_cations": 0.062, "bonds_along_the_face": 0.0, "share_with_under_four_bonds": 0.0}, "largest_force_left_ev_angstrom": 0.413, "quench_ps": 13.8, "structure_from_learned_potential": {"lattice_angstrom": [[11.106, 0.0, 0.0], [0.0, 11.106, 0.0], [0.0, 0.0, 32.445]], "sites_fractional": [["Si", 0.0229, 0.0175, 0.4238], ["Ge", 0.2211, 0.2318, 0.4251], ["Si", 0.9845, 0.476, 0.4341], ["Ge", 0.2688, 0.7677, 0.4256], ["Si", 0.4837, 0.9642, 0.4225], ["Ge", 0.7777, 0.2655, 0.4234], ["Si", 0.5236, 0.5283, 0.4316], ["Ge", 0.7404, 0.735, 0.4285], ["Si", 0.1147, 0.3788, 0.3848], ["Ge", 0.3817, 0.123, 0.3866], ["Si", 0.1266, 0.8772, 0.3832], ["Ge", 0.3849, 0.6231, 0.3853], ["Si", 0.6203, 0.3806, 0.3882], ["Ge", 0.8846, 0.1222, 0.3812], ["Si", 0.6231, 0.8643, 0.3817], ["Ge", 0.8861, 0.6187, 0.3882], ["Si", 0.0047, 0.2518, 0.3405], ["Ge", 0.2501, 0.0039, 0.3417], ["Si", 0.0024, 0.7483, 0.3436], ["Ge", 0.2478, 0.5013, 0.3439], ["Si", 0.5042, 0.2523, 0.3443], ["Ge", 0.746, 0.999, 0.3422], ["Si", 0.5012, 0.7453, 0.3403], ["Ge", 0.7487, 0.5018, 0.344], ["Si", 0.1223, 0.125, 0.2995], ["Ge", 0.3778, 0.375, 0.2995], ["Si", 0.1223, 0.625, 0.2995], ["Ge", 0.3778, 0.875, 0.2995], ["Si", 0.6223, 0.125, 0.2995], ["Ge", 0.8778, 0.375, 0.2995], ["Si", 0.6223, 0.625, 0.2995], ["Ge", 0.8778, 0.875, 0.2995], ["Si", 0.0027, 0.0, 0.2567], ["Ge", 0.2472, 0.25, 0.2567], ["Si", 0.0027, 0.5, 0.2567], ["Ge", 0.2472, 0.75, 0.2567], ["Si", 0.5027, 0.0, 0.2567], ["Ge", 0.7472, 0.25, 0.2567], ["Si", 0.5027, 0.5, 0.2567], ["Ge", 0.7472, 0.75, 0.2567], ["Si", 0.1223, 0.375, 0.2139], ["Ge", 0.3778, 0.125, 0.2139], ["Si", 0.1223, 0.875, 0.2139], ["Ge", 0.3778, 0.625, 0.2139], ["Si", 0.6223, 0.375, 0.2139], ["Ge", 0.8778, 0.125, 0.2139], ["Si", 0.6223, 0.875, 0.2139], ["Ge", 0.8778, 0.625, 0.2139], ["Si", 0.0027, 0.25, 0.1712], ["Ge", 0.2472, 0.0, 0.1712], ["Si", 0.0027, 0.75, 0.1712], ["Ge", 0.2472, 0.5, 0.1712], ["Si", 0.5027, 0.25, 0.1712], ["Ge", 0.7472, 0.0, 0.1712], ["Si", 0.5027, 0.75, 0.1712], ["Ge", 0.7472, 0.5, 0.1712], ["Si", 0.1223, 0.125, 0.1284], ["Ge", 0.3778, 0.375, 0.1284], ["Si", 0.1223, 0.625, 0.1284], ["Ge", 0.3778, 0.875, 0.1284], ["Si", 0.6223, 0.125, 0.1284], ["Ge", 0.8778, 0.375, 0.1284], ["Si", 0.6223, 0.625, 0.1284], ["Ge", 0.8778, 0.875, 0.1284], ["Si", 0.0044, 0.9997, 0.0877], ["Ge", 0.2511, 0.25, 0.0831], ["Si", 0.0004, 0.5009, 0.0844], ["Ge", 0.2428, 0.7547, 0.084], ["Si", 0.5036, 0.0005, 0.0852], ["Ge", 0.7494, 0.2489, 0.0845], ["Si", 0.4983, 0.5054, 0.0851], ["Ge", 0.7522, 0.7438, 0.0859], ["Si", 0.1219, 0.3822, 0.0409], ["Ge", 0.3862, 0.1217, 0.0394], ["Si", 0.1013, 0.8693, 0.0419], ["Ge", 0.381, 0.6398, 0.0407], ["Si", 0.6236, 0.3805, 0.0446], ["Ge", 0.8936, 0.1287, 0.045], ["Si", 0.6265, 0.8717, 0.0463], ["Ge", 0.8823, 0.6266, 0.0398], ["Si", 0.034, 0.2275, 0.9997], ["Ge", 0.2277, 0.0034, 0.0038], ["Si", 0.9758, 0.7583, 0.9901], ["Ge", 0.2166, 0.5483, 0.0013], ["Si", 0.4898, 0.2795, 0.0011], ["Ge", 0.775, 0.9815, 0.0088], ["Si", 0.532, 0.7416, 0.9987], ["Ge", 0.7327, 0.517, 0.9994], ["O", 0.756, 0.4627, 0.7487], ["O", 0.8894, 0.1932, 0.6166], ["O", 0.4372, 0.3792, 0.5797], ["Y", 0.5748, 0.349, 0.7307], ["O", 0.1256, 0.5631, 0.8704], ["Y", 0.8051, 0.7644, 0.9], ["O", 0.302, 0.9124, 0.7818], ["O", 0.7937, 0.8788, 0.832], ["O", 0.7196, 0.9513, 0.5248], ["O", 0.1589, 0.3018, 0.8427], ["Y", 0.1449, 0.7092, 0.9134], ["O", 0.7977, 0.789, 0.4749], ["O", 0.305, 0.2622, 0.9073], ["O", 0.5306, 0.303, 0.9512], ["O", 0.961, 0.72, 0.9401], ["O", 0.52, 0.3186, 0.6648], ["O", 0.5179, 0.9888, 0.8786], ["O", 0.1194, 0.048, 0.8292], ["O", 0.2336, 0.2861, 0.476], ["Y", 0.1223, 0.6484, 0.5205], ["O", 0.0122, 0.8521, 0.8742], ["O", 0.366, 0.9713, 0.6207], ["Ta", 0.8833, 0.3376, 0.7464], ["Ta", 0.8094, 0.2761, 0.577], ["O", 0.397, 0.9921, 0.7017], ["O", 0.6338, 0.6543, 0.8954], ["O", 0.7329, 0.9512, 0.9082], ["O", 0.3282, 0.7928, 0.6739], ["Ta", 0.6462, 0.9232, 0.5795], ["Ta", 0.5476, 0.981, 0.6732], ["O", 0.962, 0.032, 0.5428], ["O", 0.2077, 0.3687, 0.5528], ["O", 0.6, 0.0369, 0.6209], ["O", 0.9814, 0.7759, 0.534], ["O", 0.5535, 0.7621, 0.8291], ["Y", 0.9466, 0.0043, 0.6155], ["O", 0.1055, 0.1243, 0.4452], ["O", 0.255, 0.5135, 0.9459], ["O", 0.7274, 0.6909, 0.7748], ["O", 0.1763, 0.9128, 0.7177], ["O", 0.6115, 0.8316, 0.6736], ["Ta", 0.8912, 0.8978, 0.5123], ["O", 0.5638, 0.2416, 0.7868], ["O", 0.642, 0.5359, 0.6641], ["O", 0.5799, 0.2092, 0.8747], ["O", 0.8636, 0.8668, 0.983], ["O", 0.1835, 0.4882, 0.7894], ["Y", 0.3652, 0.7349, 0.6102], ["Ta", 0.3483, 0.99, 0.5625], ["O", 0.3492, 0.1548, 0.8266], ["O", 0.6758, 0.4698, 0.8359], ["O", 0.1685, 0.1484, 0.75], ["O", 0.8621, 0.6388, 0.8473], ["O", 0.6279, 0.6246, 0.443], ["Y", 0.6337, 0.6617, 0.7146], ["O", 0.5113, 0.5372, 0.7448], ["O", 0.2175, 0.7202, 0.4727], ["O", 0.7994, 0.887, 0.5978], ["Ta", 0.2818, 0.4484, 0.5982], ["O", 0.5168, 0.8054, 0.7467], ["O", 0.2951, 0.8392, 0.5523], ["Y", 0.0912, 0.2137, 0.5206], ["Ta", 0.2194, 0.146, 0.8699], ["O", 0.0813, 0.1463, 0.9034], ["Ta", 0.2317, 0.9716, 0.6643], ["O", 0.4513, 0.4801, 0.4705], ["O", 0.7652, 0.4694, 0.9498], ["O", 0.3646, 0.7501, 0.8918], ["O", 0.1993, 0.1316, 0.6647], ["Ta", 0.8035, 0.0803, 0.7259], ["O", 0.0425, 0.5257, 0.4754], ["O", 0.8972, 0.0325, 0.6841], ["O", 0.1361, 0.1296, 0.9869], ["Ta", 0.7872, 0.5529, 0.8069], ["O", 0.3521, 0.3725, 0.7411], ["Ta", 0.4079, 0.9252, 0.9216], ["Ta", 0.1559, 0.001, 0.7719], ["O", 0.5728, 0.998, 0.7988], ["O", 0.635, 0.0816, 0.7064], ["O", 0.4945, 0.8089, 0.9566], ["O", 0.7627, 0.2185, 0.9139], ["O", 0.9326, 0.4429, 0.7965], ["O", 0.4123, 0.555, 0.824], ["O", 0.6968, 0.0816, 0.9754], ["Ta", 0.4874, 0.6534, 0.8679], ["O", 0.7659, 0.259, 0.7117], ["O", 0.9633, 0.9516, 0.4628], ["O", 0.3754, 0.883, 0.4405], ["O", 0.7039, 0.1668, 0.5536], ["O", 0.8967, 0.1737, 0.7664], ["O", 0.7497, 0.1814, 0.4693], ["Ta", 0.5576, 0.4366, 0.6284], ["O", 0.2823, 0.0004, 0.8875], ["O", 0.6229, 0.6331, 0.987], ["O", 0.7584, 0.9321, 0.7512], ["O", 0.3007, 0.6671, 0.746], ["Ta", 0.629, 0.1096, 0.5016], ["O", 0.3668, 0.3652, 0.9941], ["Y", 0.3844, 0.3511, 0.5126], ["O", 0.8861, 0.37, 0.4432], ["Ta", 0.5137, 0.1361, 0.8273], ["O", 0.2424, 0.1055, 0.5451], ["O", 0.9686, 0.2771, 0.9585], ["O", 0.5708, 0.0073, 0.459], ["Ta", 0.6386, 0.0808, 0.9196], ["O", 0.1262, 0.6745, 0.9832], ["O", 0.013, 0.364, 0.7145], ["Ta", 0.6618, 0.8556, 0.7947], ["Y", 0.6613, 0.3994, 0.9014], ["O", 0.4212, 0.552, 0.6265], ["O", 0.5065, 0.0146, 0.5429], ["O", 0.9985, 0.9308, 0.7798], ["Ta", 0.3532, 0.825, 0.7334], ["O", 0.2158, 0.3927, 0.6454], ["O", 0.2308, 0.6048, 0.5799], ["O", 0.8973, 0.1045, 0.8592], ["O", 0.1195, 0.9158, 0.6272], ["Ta", 0.9302, 0.2302, 0.9026], ["Ta", 0.3709, 0.3902, 0.9346], ["Ta", 0.9535, 0.9604, 0.8371], ["O", 0.4818, 0.0536, 0.9495], ["O", 0.5112, 0.2207, 0.4959], ["Ta", 0.0815, 0.4441, 0.8343], ["O", 0.9292, 0.3146, 0.5403], ["Ta", 0.3512, 0.5209, 0.7711], ["Y", 0.199, 0.2942, 0.7045], ["O", 0.5445, 0.7956, 0.5858], ["O", 0.6975, 0.3968, 0.5948], ["O", 0.944, 0.3695, 0.873], ["O", 0.4684, 0.4837, 0.8992], ["O", 0.2687, 0.9164, 0.9593]]}, "structure_after_r2scan": {"lattice_angstrom": [[11.106, 0.0, 0.0], [0.0, 11.106, 0.0], [0.0, 0.0, 32.445]], "sites_fractional": [["Si", 0.0193, 0.0186, 0.4235], ["Ge", 0.2159, 0.2331, 0.4244], ["Si", 0.9809, 0.4741, 0.4326], ["Ge", 0.265, 0.7702, 0.4263], ["Si", 0.4779, 0.9643, 0.422], ["Ge", 0.7746, 0.2685, 0.423], ["Si", 0.5218, 0.527, 0.4313], ["Ge", 0.73, 0.7354, 0.4273], ["Si", 0.1124, 0.3782, 0.3841], ["Ge", 0.3791, 0.1262, 0.3876], ["Si", 0.1243, 0.8771, 0.3838], ["Ge", 0.3804, 0.624, 0.3866], ["Si", 0.6201, 0.3815, 0.3879], ["Ge", 0.8789, 0.1223, 0.3818], ["Si", 0.6171, 0.8647, 0.3812], ["Ge", 0.8818, 0.6221, 0.3892], ["Si", 0.0018, 0.2499, 0.3403], ["Ge", 0.2494, 0.0036, 0.342], ["Si", 0.0009, 0.7481, 0.3435], ["Ge", 0.2474, 0.5004, 0.3434], ["Si", 0.5033, 0.2525, 0.344], ["Ge", 0.7437, 0.9968, 0.3417], ["Si", 0.4979, 0.743, 0.34], ["Ge", 0.7489, 0.5023, 0.3436], ["Si", 0.1223, 0.125, 0.2995], ["Ge", 0.3778, 0.375, 0.2995], ["Si", 0.1223, 0.625, 0.2995], ["Ge", 0.3778, 0.875, 0.2995], ["Si", 0.6223, 0.125, 0.2995], ["Ge", 0.8778, 0.375, 0.2995], ["Si", 0.6223, 0.625, 0.2995], ["Ge", 0.8778, 0.875, 0.2995], ["Si", 0.0027, 0.0, 0.2567], ["Ge", 0.2472, 0.25, 0.2567], ["Si", 0.0027, 0.5, 0.2567], ["Ge", 0.2472, 0.75, 0.2567], ["Si", 0.5027, 0.0, 0.2567], ["Ge", 0.7472, 0.25, 0.2567], ["Si", 0.5027, 0.5, 0.2567], ["Ge", 0.7472, 0.75, 0.2567], ["Si", 0.1223, 0.375, 0.2139], ["Ge", 0.3778, 0.125, 0.2139], ["Si", 0.1223, 0.875, 0.2139], ["Ge", 0.3778, 0.625, 0.2139], ["Si", 0.6223, 0.375, 0.2139], ["Ge", 0.8778, 0.125, 0.2139], ["Si", 0.6223, 0.875, 0.2139], ["Ge", 0.8778, 0.625, 0.2139], ["Si", 0.0027, 0.25, 0.1712], ["Ge", 0.2472, 0.0, 0.1712], ["Si", 0.0027, 0.75, 0.1712], ["Ge", 0.2472, 0.5, 0.1712], ["Si", 0.5027, 0.25, 0.1712], ["Ge", 0.7472, 0.0, 0.1712], ["Si", 0.5027, 0.75, 0.1712], ["Ge", 0.7472, 0.5, 0.1712], ["Si", 0.1223, 0.125, 0.1284], ["Ge", 0.3778, 0.375, 0.1284], ["Si", 0.1223, 0.625, 0.1284], ["Ge", 0.3778, 0.875, 0.1284], ["Si", 0.6223, 0.125, 0.1284], ["Ge", 0.8778, 0.375, 0.1284], ["Si", 0.6223, 0.625, 0.1284], ["Ge", 0.8778, 0.875, 0.1284], ["Si", 0.0014, 0.0035, 0.0868], ["Ge", 0.2531, 0.2459, 0.0829], ["Si", 0.0018, 0.4981, 0.0846], ["Ge", 0.2415, 0.7546, 0.0854], ["Si", 0.502, 0.0014, 0.0861], ["Ge", 0.7495, 0.2484, 0.0845], ["Si", 0.4993, 0.5031, 0.0865], ["Ge", 0.7551, 0.7419, 0.0877], ["Si", 0.1216, 0.3737, 0.0413], ["Ge", 0.3857, 0.1155, 0.0372], ["Si", 0.1033, 0.8708, 0.0427], ["Ge", 0.3823, 0.6375, 0.0442], ["Si", 0.6207, 0.3782, 0.0448], ["Ge", 0.8894, 0.1302, 0.0417], ["Si", 0.6281, 0.8715, 0.0504], ["Ge", 0.8822, 0.6251, 0.0407], ["Si", 0.0337, 0.2277, 0.9969], ["Ge", 0.2241, 0.9979, 0.0012], ["Si", 0.9812, 0.7596, 0.9944], ["Ge", 0.2272, 0.5349, 0.0063], ["Si", 0.4881, 0.277, 0.0008], ["Ge", 0.7712, 0.9731, 0.0097], ["Si", 0.5291, 0.7461, 0.0049], ["Ge", 0.7246, 0.5231, 0.0027], ["O", 0.7272, 0.4823, 0.7475], ["O", 0.863, 0.1937, 0.6163], ["O", 0.4167, 0.384, 0.5793], ["Y", 0.5395, 0.3776, 0.7252], ["O", 0.1044, 0.575, 0.8811], ["Y", 0.8237, 0.7887, 0.9108], ["O", 0.2742, 0.9332, 0.781], ["O", 0.7551, 0.9039, 0.828], ["O", 0.7061, 0.9573, 0.5251], ["O", 0.0805, 0.3202, 0.8594], ["Y", 0.1803, 0.7013, 0.9261], ["O", 0.7853, 0.7953, 0.474], ["O", 0.2941, 0.2833, 0.9044], ["O", 0.5346, 0.3049, 0.9518], ["O", 0.9907, 0.7371, 0.9437], ["O", 0.4819, 0.3177, 0.6617], ["O", 0.5547, 0.9485, 0.89], ["O", 0.1138, 0.0615, 0.8303], ["O", 0.222, 0.2923, 0.4753], ["Y", 0.1067, 0.6518, 0.5186], ["O", 0.973, 0.8659, 0.871], ["O", 0.352, 0.9886, 0.6234], ["Ta", 0.8509, 0.3452, 0.7443], ["Ta", 0.7909, 0.2834, 0.577], ["O", 0.3674, 0.0003, 0.7023], ["O", 0.6464, 0.689, 0.8963], ["O", 0.7801, 0.9823, 0.9019], ["O", 0.2966, 0.8, 0.6755], ["Ta", 0.6274, 0.9143, 0.5774], ["Ta", 0.5088, 0.986, 0.6673], ["O", 0.9408, 0.0364, 0.5434], ["O", 0.1894, 0.3758, 0.5516], ["O", 0.5869, 0.0325, 0.6168], ["O", 0.9672, 0.7812, 0.5336], ["O", 0.5346, 0.7624, 0.8266], ["Y", 0.9206, 0.0048, 0.613], ["O", 0.1025, 0.1248, 0.4452], ["O", 0.273, 0.5234, 0.9494], ["O", 0.7092, 0.7106, 0.7736], ["O", 0.1457, 0.9279, 0.7181], ["O", 0.5694, 0.8357, 0.6725], ["Ta", 0.8776, 0.9011, 0.5105], ["O", 0.5529, 0.2706, 0.7827], ["O", 0.5976, 0.524, 0.6718], ["O", 0.5726, 0.1998, 0.8714], ["O", 0.8522, 0.8535, 0.9826], ["O", 0.1502, 0.5001, 0.8005], ["Y", 0.3401, 0.7408, 0.6112], ["Ta", 0.3318, 0.0015, 0.5635], ["O", 0.3271, 0.2024, 0.8253], ["O", 0.652, 0.5173, 0.8385], ["O", 0.1353, 0.1676, 0.7509], ["O", 0.8936, 0.621, 0.8359], ["O", 0.6248, 0.6231, 0.445], ["Y", 0.6024, 0.6725, 0.7162], ["O", 0.4759, 0.5581, 0.748], ["O", 0.213, 0.7245, 0.4742], ["O", 0.7785, 0.8761, 0.5975], ["Ta", 0.2597, 0.4556, 0.5971], ["O", 0.486, 0.8195, 0.7482], ["O", 0.2737, 0.8517, 0.5562], ["Y", 0.0759, 0.2238, 0.518], ["Ta", 0.2093, 0.1531, 0.8713], ["O", 0.0752, 0.1354, 0.9052], ["Ta", 0.2067, 0.9861, 0.6659], ["O", 0.4512, 0.4779, 0.4708], ["O", 0.7625, 0.4835, 0.9527], ["O", 0.3802, 0.7449, 0.8967], ["O", 0.1757, 0.1459, 0.6664], ["Ta", 0.7617, 0.0929, 0.7201], ["O", 0.0369, 0.5247, 0.4745], ["O", 0.8579, 0.0345, 0.6806], ["O", 0.1341, 0.1266, 0.9859], ["Ta", 0.7673, 0.5666, 0.8022], ["O", 0.317, 0.3922, 0.7436], ["Ta", 0.416, 0.9333, 0.9251], ["Ta", 0.1244, 0.0199, 0.7729], ["O", 0.5282, 0.0151, 0.8035], ["O", 0.5959, 0.0929, 0.6985], ["O", 0.4844, 0.8276, 0.9668], ["O", 0.7696, 0.2218, 0.9135], ["O", 0.8922, 0.4289, 0.7958], ["O", 0.3927, 0.557, 0.8282], ["O", 0.6862, 0.0574, 0.9727], ["Ta", 0.5024, 0.6532, 0.8706], ["O", 0.7257, 0.2753, 0.7096], ["O", 0.9595, 0.9559, 0.4635], ["O", 0.3715, 0.8845, 0.4419], ["O", 0.6823, 0.1816, 0.5521], ["O", 0.8606, 0.1796, 0.7608], ["O", 0.736, 0.1877, 0.4694], ["Ta", 0.5316, 0.4361, 0.6274], ["O", 0.3062, 0.0263, 0.8858], ["O", 0.6167, 0.6396, 0.9891], ["O", 0.7123, 0.9532, 0.7491], ["O", 0.2657, 0.6845, 0.7543], ["Ta", 0.6154, 0.1126, 0.5001], ["O", 0.3638, 0.3583, 0.9928], ["Y", 0.3728, 0.3537, 0.5112], ["O", 0.8868, 0.3658, 0.4448], ["Ta", 0.4909, 0.1714, 0.8219], ["O", 0.227, 0.1171, 0.5458], ["O", 0.9766, 0.2854, 0.955], ["O", 0.5682, 0.0031, 0.4586], ["Ta", 0.6518, 0.0805, 0.9167], ["O", 0.1339, 0.6615, 0.9919], ["O", 0.982, 0.3741, 0.7129], ["Ta", 0.6214, 0.8731, 0.7937], ["Y", 0.6844, 0.4051, 0.902], ["O", 0.3995, 0.5577, 0.625], ["O", 0.489, 0.0137, 0.5424], ["O", 0.9679, 0.952, 0.7823], ["Ta", 0.3206, 0.8364, 0.7351], ["O", 0.1917, 0.4042, 0.6447], ["O", 0.209, 0.6122, 0.5801], ["O", 0.8951, 0.1416, 0.8523], ["O", 0.0994, 0.9302, 0.6271], ["Ta", 0.9402, 0.2513, 0.8971], ["Ta", 0.38, 0.3944, 0.9339], ["Ta", 0.9098, 0.9786, 0.8376], ["O", 0.4735, 0.0733, 0.9464], ["O", 0.4892, 0.2143, 0.4937], ["Ta", 0.0298, 0.4816, 0.8429], ["O", 0.9155, 0.3211, 0.5423], ["Ta", 0.3176, 0.5348, 0.7779], ["Y", 0.1696, 0.3113, 0.7051], ["O", 0.5196, 0.791, 0.5848], ["O", 0.681, 0.4038, 0.5988], ["O", 0.8843, 0.4069, 0.8787], ["O", 0.4872, 0.4902, 0.9019], ["O", 0.2542, 0.908, 0.9549]]}, "definitions": "The barrier for holes is the channel's valence edge less the insulator's, and that for electrons is the insulator's conduction edge less the channel's. By our own rule, the glass's valence edge passes over one filled level for every 20 anions, which in oxides usually puts it 0.2 to 0.7 eV under the highest, and with nitrogen can put it further. Its conduction edge passes over up to as many empty levels that are spread over fewer than ten atoms.", "run_times": ["r²SCAN and HSE06 on the channel's crystal in our DFT code (8 atoms): 40 s on 16 vCPUs (AMD EPYC).", "melt, quench and vibrations of the glass with PET-MAD, 6 runs (96 atoms): 1,650 to 1,811 s each on 4 vCPUs (AMD EPYC).", "r²SCAN relaxation of the glass in our DFT code, 6 runs (96 atoms): 253 to 549 s each on 16 vCPUs (AMD EPYC, Intel Xeon).", "levels of the glass in our DFT code, once with HSE06 and twice with dielectric-dependent PBE0, 6 runs (96 atoms): 205 to 773 s each on 16 vCPUs (AMD EPYC, Intel Xeon).", "melt and quench of the insulator on the channel with PET-MAD, 10 runs (219 atoms): 651 to 1,032 s each on 16 vCPUs (AMD EPYC, Intel Xeon).", "r²SCAN relaxation of the stack in our DFT code, 10 runs (219 atoms): 188 to 1,100 s each on 16 vCPUs (AMD EPYC, Intel Xeon)."]}